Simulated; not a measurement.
{"series": "infrared bands: dissociative adsorption, as the site's atoms change (reaction: SiH₃CH₃(g) → SiH₂CH₃* + H*; crystal: Si; face: (001)-2×1; cover of the other sites: none; site: neighbouring atoms of two dimers in one row)", "what_changes": "the site's atoms", "about": "These values are gathered from the members' own records, and the series may have further members that aren't given here. A pair of members is compared in the methods that have both. The methods disagree on it if two put it in opposite orders, each by more than any stated margin, and it's otherwise too close to tell if one is within that margin. Signs are counted likewise. A percentage is null where the mean size is within the margin. Agreement between methods doesn't show that they're right.", "quantities": [{"quantity": "the harmonic wavenumber of the mean C–H stretch of CH₃ on M, after the step, in cm⁻¹", "methods_and_checks": ["Plane-wave PAW DFT on slabs in VASP 6.6.1, with each method's force constants at its own minimum, for the atoms around the named group alone. In the quantity's name, M stands for an added group's central atom, A for one of the face's own atoms other than C, N, O or a chalcogen, and Hal for a halogen. A mean is over r²SCAN+rVV10's modes of that motion, by our code's assignment, whatever their phase or intensity, so neither it nor a highest mode need be where a member's band peaks. The other methods' modes are matched to those. Anharmonicity, which these values lack, lowers a stretch of H by about 4%, or more if it's hydrogen-bonded. Against 31 measured bands of groups on semiconductors, r²SCAN+rVV10's wavenumbers (with anharmonicity for stretches of H, and otherwise harmonic) are a median 0.6% off, or 12 cm⁻¹, with 12 too high. 30 are within 6%, and the worst is 7% off. Of 23 differences of 20 cm⁻¹ or more between like bands, 23 have the right sign, and their median error is 30%. That passed our marks, which were a median of 2.5%, nine in ten within 6%, four signs in five, and differences to 50%."], "members": [{"member": "at neighbouring atoms of two dimers in one row (bare Ge and bare Ge)", "note": "Here it's the mean C–H stretch of CH₃ on Si.", "r²SCAN+rVV10": 3067.0, "rev-vdW-DF2": 2976.0, "PBEsol": 3001.0}, {"member": "at neighbouring atoms of two dimers in one row (bare Si and bare Ge)", "note": "Here it's the mean C–H stretch of CH₃ on Si.", "r²SCAN+rVV10": 3067.0, "rev-vdW-DF2": 2976.0, "PBEsol": 3001.0}], "agreement": {"margin": 10.0, "all methods": {"on_each_member's_sign": {"agree": 2, "disagree": 0}, "on_each_pair's_order": {"agree": 0, "disagree": 0, "too_close_to_tell": 1}}, "rev-vdW-DF2 against r²SCAN+rVV10": {"on_each_member's_sign": {"agree": 2, "disagree": 0}, "on_each_pair's_order": {"agree": 0, "disagree": 0, "too_close_to_tell": 1}, "mean_difference": -91.0, "mean_absolute_difference_as_percent_of_the_mean_size": 3.0, "mean_absolute_difference_in_changes_between_members_as_percent_of_their_mean_size": null}, "PBEsol against r²SCAN+rVV10": {"on_each_member's_sign": {"agree": 2, "disagree": 0}, "on_each_pair's_order": {"agree": 0, "disagree": 0, "too_close_to_tell": 1}, "mean_difference": -66.0, "mean_absolute_difference_as_percent_of_the_mean_size": 2.2, "mean_absolute_difference_in_changes_between_members_as_percent_of_their_mean_size": null}}}, {"quantity": "the harmonic wavenumber of the mean M–H stretch of MH₂, after the step, in cm⁻¹", "methods_and_checks": ["Plane-wave PAW DFT on slabs in VASP 6.6.1, with each method's force constants at its own minimum, for the atoms around the named group alone. In the quantity's name, M stands for an added group's central atom, A for one of the face's own atoms other than C, N, O or a chalcogen, and Hal for a halogen. A mean is over r²SCAN+rVV10's modes of that motion, by our code's assignment, whatever their phase or intensity, so neither it nor a highest mode need be where a member's band peaks. The other methods' modes are matched to those. Anharmonicity, which these values lack, lowers a stretch of H by about 4%, or more if it's hydrogen-bonded. Against 31 measured bands of groups on semiconductors, r²SCAN+rVV10's wavenumbers (with anharmonicity for stretches of H, and otherwise harmonic) are a median 0.6% off, or 12 cm⁻¹, with 12 too high. 30 are within 6%, and the worst is 7% off. Of 23 differences of 20 cm⁻¹ or more between like bands, 23 have the right sign, and their median error is 30%. That passed our marks, which were a median of 2.5%, nine in ten within 6%, four signs in five, and differences to 50%."], "members": [{"member": "at neighbouring atoms of two dimers in one row (bare Ge and bare Ge)", "note": "Here it's the mean Si–H stretch of SiH₂ on C and Ge.", "r²SCAN+rVV10": 2208.0, "rev-vdW-DF2": 2137.0, "PBEsol": 2143.0}, {"member": "at neighbouring atoms of two dimers in one row (bare Si and bare Ge)", "note": "Here it's the mean Si–H stretch of SiH₂ on C and Ge.", "r²SCAN+rVV10": 2207.0, "rev-vdW-DF2": 2137.0, "PBEsol": 2143.0}], "agreement": {"margin": 10.0, "all methods": {"on_each_member's_sign": {"agree": 2, "disagree": 0}, "on_each_pair's_order": {"agree": 0, "disagree": 0, "too_close_to_tell": 1}}, "rev-vdW-DF2 against r²SCAN+rVV10": {"on_each_member's_sign": {"agree": 2, "disagree": 0}, "on_each_pair's_order": {"agree": 0, "disagree": 0, "too_close_to_tell": 1}, "mean_difference": -70.5, "mean_absolute_difference_as_percent_of_the_mean_size": 3.2, "mean_absolute_difference_in_changes_between_members_as_percent_of_their_mean_size": null}, "PBEsol against r²SCAN+rVV10": {"on_each_member's_sign": {"agree": 2, "disagree": 0}, "on_each_pair's_order": {"agree": 0, "disagree": 0, "too_close_to_tell": 1}, "mean_difference": -64.5, "mean_absolute_difference_as_percent_of_the_mean_size": 2.9, "mean_absolute_difference_in_changes_between_members_as_percent_of_their_mean_size": null}}}, {"quantity": "the harmonic wavenumber of the mean A–H stretch of AH, after the step, in cm⁻¹", "methods_and_checks": ["Plane-wave PAW DFT on slabs in VASP 6.6.1, with each method's force constants at its own minimum, for the atoms around the named group alone. In the quantity's name, M stands for an added group's central atom, A for one of the face's own atoms other than C, N, O or a chalcogen, and Hal for a halogen. A mean is over r²SCAN+rVV10's modes of that motion, by our code's assignment, whatever their phase or intensity, so neither it nor a highest mode need be where a member's band peaks. The other methods' modes are matched to those. Anharmonicity, which these values lack, lowers a stretch of H by about 4%, or more if it's hydrogen-bonded. Against 31 measured bands of groups on semiconductors, r²SCAN+rVV10's wavenumbers (with anharmonicity for stretches of H, and otherwise harmonic) are a median 0.6% off, or 12 cm⁻¹, with 12 too high. 30 are within 6%, and the worst is 7% off. Of 23 differences of 20 cm⁻¹ or more between like bands, 23 have the right sign, and their median error is 30%. That passed our marks, which were a median of 2.5%, nine in ten within 6%, four signs in five, and differences to 50%."], "members": [{"member": "at neighbouring atoms of two dimers in one row (bare Ge and bare Ge)", "note": "Here it's the mean Ge–H stretch of GeH on three Si.", "r²SCAN+rVV10": 2055.0, "rev-vdW-DF2": 1955.0, "PBEsol": 1987.0}, {"member": "at neighbouring atoms of two dimers in one row (bare Si and bare Ge)", "note": "Here it's the mean Si–H stretch of SiH on three Si.", "r²SCAN+rVV10": 2144.0, "rev-vdW-DF2": 2062.0, "PBEsol": 2077.0}], "agreement": {"margin": 10.0, "all methods": {"on_each_member's_sign": {"agree": 2, "disagree": 0}, "on_each_pair's_order": {"agree": 1, "disagree": 0}}, "rev-vdW-DF2 against r²SCAN+rVV10": {"on_each_member's_sign": {"agree": 2, "disagree": 0}, "on_each_pair's_order": {"agree": 1, "disagree": 0}, "mean_difference": -91.0, "mean_absolute_difference_as_percent_of_the_mean_size": 4.3, "mean_absolute_difference_in_changes_between_members_as_percent_of_their_mean_size": 20.2}, "PBEsol against r²SCAN+rVV10": {"on_each_member's_sign": {"agree": 2, "disagree": 0}, "on_each_pair's_order": {"agree": 1, "disagree": 0}, "mean_difference": -67.5, "mean_absolute_difference_as_percent_of_the_mean_size": 3.2, "mean_absolute_difference_in_changes_between_members_as_percent_of_their_mean_size": 1.1}}}, {"quantity": "the harmonic wavenumber of the highest heavy-atom stretch of CH₃ on M, after the step, in cm⁻¹", "methods_and_checks": ["Plane-wave PAW DFT on slabs in VASP 6.6.1, with each method's force constants at its own minimum, for the atoms around the named group alone. In the quantity's name, M stands for an added group's central atom, A for one of the face's own atoms other than C, N, O or a chalcogen, and Hal for a halogen. A mean is over r²SCAN+rVV10's modes of that motion, by our code's assignment, whatever their phase or intensity, so neither it nor a highest mode need be where a member's band peaks. The other methods' modes are matched to those. Anharmonicity, which these values lack, lowers a stretch of H by about 4%, or more if it's hydrogen-bonded. Against 31 measured bands of groups on semiconductors, r²SCAN+rVV10's wavenumbers (with anharmonicity for stretches of H, and otherwise harmonic) are a median 0.6% off, or 12 cm⁻¹, with 12 too high. 30 are within 6%, and the worst is 7% off. Of 23 differences of 20 cm⁻¹ or more between like bands, 23 have the right sign, and their median error is 30%. That passed our marks, which were a median of 2.5%, nine in ten within 6%, four signs in five, and differences to 50%."], "members": [{"member": "at neighbouring atoms of two dimers in one row (bare Ge and bare Ge)", "note": "Here it's the highest heavy-atom stretch of CH₃ on Si.", "r²SCAN+rVV10": 706.0, "rev-vdW-DF2": 683.0, "PBEsol": 693.0}, {"member": "at neighbouring atoms of two dimers in one row (bare Si and bare Ge)", "note": "Here it's the highest heavy-atom stretch of CH₃ on Si.", "r²SCAN+rVV10": 707.0, "rev-vdW-DF2": 683.0, "PBEsol": 692.0}], "agreement": {"margin": 10.0, "all methods": {"on_each_member's_sign": {"agree": 2, "disagree": 0}, "on_each_pair's_order": {"agree": 0, "disagree": 0, "too_close_to_tell": 1}}, "rev-vdW-DF2 against r²SCAN+rVV10": {"on_each_member's_sign": {"agree": 2, "disagree": 0}, "on_each_pair's_order": {"agree": 0, "disagree": 0, "too_close_to_tell": 1}, "mean_difference": -23.5, "mean_absolute_difference_as_percent_of_the_mean_size": 3.3, "mean_absolute_difference_in_changes_between_members_as_percent_of_their_mean_size": null}, "PBEsol against r²SCAN+rVV10": {"on_each_member's_sign": {"agree": 2, "disagree": 0}, "on_each_pair's_order": {"agree": 0, "disagree": 0, "too_close_to_tell": 1}, "mean_difference": -14.0, "mean_absolute_difference_as_percent_of_the_mean_size": 2.0, "mean_absolute_difference_in_changes_between_members_as_percent_of_their_mean_size": null}}}, {"quantity": "the harmonic wavenumber of the mean umbrella of CH₃ on M, after the step, in cm⁻¹", "methods_and_checks": ["Plane-wave PAW DFT on slabs in VASP 6.6.1, with each method's force constants at its own minimum, for the atoms around the named group alone. In the quantity's name, M stands for an added group's central atom, A for one of the face's own atoms other than C, N, O or a chalcogen, and Hal for a halogen. A mean is over r²SCAN+rVV10's modes of that motion, by our code's assignment, whatever their phase or intensity, so neither it nor a highest mode need be where a member's band peaks. The other methods' modes are matched to those. Anharmonicity, which these values lack, lowers a stretch of H by about 4%, or more if it's hydrogen-bonded. Against 31 measured bands of groups on semiconductors, r²SCAN+rVV10's wavenumbers (with anharmonicity for stretches of H, and otherwise harmonic) are a median 0.6% off, or 12 cm⁻¹, with 12 too high. 30 are within 6%, and the worst is 7% off. Of 23 differences of 20 cm⁻¹ or more between like bands, 23 have the right sign, and their median error is 30%. That passed our marks, which were a median of 2.5%, nine in ten within 6%, four signs in five, and differences to 50%."], "members": [{"member": "at neighbouring atoms of two dimers in one row (bare Ge and bare Ge)", "note": "Here it's the mean umbrella of CH₃ on Si.", "r²SCAN+rVV10": 1257.0, "rev-vdW-DF2": 1230.0, "PBEsol": 1204.0}, {"member": "at neighbouring atoms of two dimers in one row (bare Si and bare Ge)", "note": "Here it's the mean umbrella of CH₃ on Si.", "r²SCAN+rVV10": 1258.0, "rev-vdW-DF2": 1230.0, "PBEsol": 1204.0}], "agreement": {"margin": 10.0, "all methods": {"on_each_member's_sign": {"agree": 2, "disagree": 0}, "on_each_pair's_order": {"agree": 0, "disagree": 0, "too_close_to_tell": 1}}, "rev-vdW-DF2 against r²SCAN+rVV10": {"on_each_member's_sign": {"agree": 2, "disagree": 0}, "on_each_pair's_order": {"agree": 0, "disagree": 0, "too_close_to_tell": 1}, "mean_difference": -27.5, "mean_absolute_difference_as_percent_of_the_mean_size": 2.2, "mean_absolute_difference_in_changes_between_members_as_percent_of_their_mean_size": null}, "PBEsol against r²SCAN+rVV10": {"on_each_member's_sign": {"agree": 2, "disagree": 0}, "on_each_pair's_order": {"agree": 0, "disagree": 0, "too_close_to_tell": 1}, "mean_difference": -53.5, "mean_absolute_difference_as_percent_of_the_mean_size": 4.3, "mean_absolute_difference_in_changes_between_members_as_percent_of_their_mean_size": null}}}, {"quantity": "the harmonic wavenumber of the mean scissor of MH₂, after the step, in cm⁻¹", "methods_and_checks": ["Plane-wave PAW DFT on slabs in VASP 6.6.1, with each method's force constants at its own minimum, for the atoms around the named group alone. In the quantity's name, M stands for an added group's central atom, A for one of the face's own atoms other than C, N, O or a chalcogen, and Hal for a halogen. A mean is over r²SCAN+rVV10's modes of that motion, by our code's assignment, whatever their phase or intensity, so neither it nor a highest mode need be where a member's band peaks. The other methods' modes are matched to those. Anharmonicity, which these values lack, lowers a stretch of H by about 4%, or more if it's hydrogen-bonded. Against 31 measured bands of groups on semiconductors, r²SCAN+rVV10's wavenumbers (with anharmonicity for stretches of H, and otherwise harmonic) are a median 0.6% off, or 12 cm⁻¹, with 12 too high. 30 are within 6%, and the worst is 7% off. Of 23 differences of 20 cm⁻¹ or more between like bands, 23 have the right sign, and their median error is 30%. That passed our marks, which were a median of 2.5%, nine in ten within 6%, four signs in five, and differences to 50%."], "members": [{"member": "at neighbouring atoms of two dimers in one row (bare Ge and bare Ge)", "note": "Here it's the mean scissor of SiH₂ on C and Ge.", "r²SCAN+rVV10": 936.0, "rev-vdW-DF2": 904.0, "PBEsol": 887.0}, {"member": "at neighbouring atoms of two dimers in one row (bare Si and bare Ge)", "note": "Here it's the mean scissor of SiH₂ on C and Ge.", "r²SCAN+rVV10": 936.0, "rev-vdW-DF2": 904.0, "PBEsol": 887.0}], "agreement": {"margin": 10.0, "all methods": {"on_each_member's_sign": {"agree": 2, "disagree": 0}, "on_each_pair's_order": {"agree": 0, "disagree": 0, "too_close_to_tell": 1}}, "rev-vdW-DF2 against r²SCAN+rVV10": {"on_each_member's_sign": {"agree": 2, "disagree": 0}, "on_each_pair's_order": {"agree": 0, "disagree": 0, "too_close_to_tell": 1}, "mean_difference": -32.0, "mean_absolute_difference_as_percent_of_the_mean_size": 3.4, "mean_absolute_difference_in_changes_between_members_as_percent_of_their_mean_size": null}, "PBEsol against r²SCAN+rVV10": {"on_each_member's_sign": {"agree": 2, "disagree": 0}, "on_each_pair's_order": {"agree": 0, "disagree": 0, "too_close_to_tell": 1}, "mean_difference": -49.0, "mean_absolute_difference_as_percent_of_the_mean_size": 5.2, "mean_absolute_difference_in_changes_between_members_as_percent_of_their_mean_size": null}}}]}